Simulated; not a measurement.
{"fragment": "AlF3", "formula": "AlF3", "face": "Mo(321)", "about": "Part of a network of reactions for the thermal atomic layer deposition of Mo on itself. The slab was cut from the crystal at rev-vdW-DF2's lattice (a = 3.149 Å), and is 8.2 Å thick, with its lowest 45% of atoms held. It has narrow (110) terraces, between close-packed steps. In rev-vdW-DF2's tests of this slab with Cl, CO and an adatom, a finer k-mesh than the energies' moved an energy of adsorption by up to 0.02 eV (0.9%), a wider cell (where the site was the same) by 0.010 eV (0.5%), and more held layers by 0.007 eV (0.4%), where the percentages are of those energies' mean size.", "method": "Plane-wave PAW DFT. rev-vdW-DF2 made the structures and vibrations, from starts that learned potentials proposed, and r²SCAN+rVV10, optB88-vdW and RPBE are single points on those structures. optB88-vdW is close kin to rev-vdW-DF2, so their agreement shows little, and RPBE has no dispersion, so it binds large fragments too weakly. A star marks what is adsorbed. Each fragment is alone in its cell on a clean face, where a film that grows is crowded and rough. Energies are electronic, with no zero-point energy unless they say so. The slab is Mo66, with its lowest 30 atoms held, in a cell of 1.11 nm² by 25 Å, with a dipole correction. Its k-mesh is 2×2 shifted for structures and 3×3 for energies, which are extrapolated from a Gaussian smearing of 0.2 eV. Each energy had a search for lower electronic states. rev-vdW-DF2's also tested for a magnet, and the other methods have spin only where it found one. Free molecules and solids were relaxed in rev-vdW-DF2 too, in cells and meshes of their own, and each method has one cutoff for them and the slab. Atoms count as bonded within 1.22 times the sum of their covalent radii plus 0.1 Å, and hollows of different stacking aren't told apart. Wavenumbers are with the slab held still, so by the reduced mass the stretch of a bond to one of its atoms is too low, by up to about half where that atom is much the lighter.", "search": "The learned potential PET-MAD relaxed 112 starts, which were made by docking it at random sites. It then tried 64 changes to the lowest. Another learned potential relaxed 144 more starts. DFT relaxed 5 of the proposed structures.", "known_errors": ["Against 9 binding energies of H, O and small molecules on Ru, Rh and Ir, derived from measurements, the mean absolute error was 0.33 eV (29% of the mean size) in rev-vdW-DF2, 0.49 (43%) in r²SCAN+rVV10, 0.33 (29%) in optB88-vdW and 0.29 (25%) in RPBE. In rev-vdW-DF2, all of them were too strong. RPBE's error is mostly that of NH₃ and two alkanes, which it binds too weakly or not at all. In rev-vdW-DF2, 7 differences between them of over 0.2 eV (0.61 on average) were 25% off, and 100% had the right sign. So rev-vdW-DF2 missed our pass mark (0.2 eV and 25%, with differences under 50% off and 85% right in sign). Trends between faces are barely tested. No measured case had a halogen, a precursor or a large ligand, or was on Mo or a compound.", "In all 26 whole reactions that were checked against tabulated enthalpies (of metal halides, carbonyls and RuO₄), all four methods put the way from the gaseous precursor to the film too far uphill, by a mean 1.6 to 1.9 eV a molecule (47% to 57% of the mean size). Their spread doesn't show this error, and how it's shared among the steps is unknown.", "A random 75 early fragments were searched again, about three times as hard and from another seed. In rev-vdW-DF2 that found a state over 0.1 eV lower (3% of a mean formation energy) in 6 of them, by at most 0.8 eV. The larger ones among them had had about 50 to 65 starts on PET-MAD, where later ones have 112."], "first_starts_that_became_something_else_on_PET-MAD": {"AlF2* + F*": 2}, "adsorption_energy_eV": {"reaction": "AlF3(g) → AlF3*", "rev-vdW-DF2": -2.65, "r²SCAN+rVV10": -3.08, "optB88-vdW": -2.66, "RPBE": -1.95, "range": "1.13 eV, 44% of their mean size (0.43 eV without RPBE)", "signs": "agree"}, "formation_energy_eV": {"reaction": "Al(solid) + 3 HF(g) → AlF3* + 1.5 H2(g)", "rev-vdW-DF2": -6.37, "r²SCAN+rVV10": -6.87, "optB88-vdW": -6.72, "RPBE": -5.46, "range": "1.41 eV, 22% of their mean size (0.50 eV without RPBE)", "signs": "agree"}, "desorption": {"about": "Whole, by detailed balance with an ideal gas, assuming that every collision sticks with no barrier, on 15 sites a nm². It may react sooner. The adsorbate's atoms vibrate harmonically on a rigid slab, with imaginary modes and those under 50 cm⁻¹ raised to that, which understates the entropy of what is loosely bound.", "°C": [200, 300, 400], "rev-vdW-DF2_zero_point_change_on_adsorbing_eV": 0.01, "free_energy_of_adsorption_at_10_Pa_eV": {"rev-vdW-DF2": [-1.41, -1.17, -0.92], "r²SCAN+rVV10": [-1.85, -1.6, -1.36], "optB88-vdW": [-1.42, -1.17, -0.93], "RPBE": [-0.72, -0.47, -0.23]}, "log10_rate_constant_per_s": {"rev-vdW-DF2": [-11.1, -6.3, -3.0], "r²SCAN+rVV10": [-15.7, -10.2, -6.3], "optB88-vdW": [-11.2, -6.4, -3.1], "RPBE": [-3.7, -0.2, 2.2], "range": [12.0, 10.0, 8.5], "range_without_RPBE": [4.6, 3.9, 3.3]}}, "in_rev-vdW-DF2": {"bonded": "Al to 5 Mo; F to 1 Mo (×2)", "bonds_to_the_slab_Å": {"Al1–Mo(s)": [2.76, 2.89, 3.06, 3.14, 3.31], "F2–Mo(s)": [2.16], "F3–Mo(s)": [2.16]}, "own_bonds_Å": {"Al1–F2": 1.8, "Al1–F3": 1.81, "Al1–F4": 1.68}, "bader_charge_e": -0.57, "bader_charges_e": {"Al1": 1.98, "F2": -0.84, "F3": -0.83, "F4": -0.89}, "work_function_eV": {"clean": 4.45, "with_it": 5.02}, "d_band_centre_of_the_bonded_atoms_when_clean_eV": -0.19, "largest_move_of_a_slab_atom_Å": 0.14, "wavenumbers_cm-1": "54 86 101 113 172 203 230 305 384 494 506 766", "poses_and_their_eV_above_it_on_the_structures_mesh": [["Al to 5 Mo; F to 1 Mo (×2)", 0.0], ["Al to 5 Mo; F to 1 Mo (×2)", 0.03]], "structure_Å": "Al1 0.00 0.00 1.31; F2 0.24 -1.70 1.87; F3 -1.72 -0.02 1.89; F4 0.88 1.00 2.33; Mo(s) -0.41 -0.09 -1.42; Mo(s) 0.55 2.34 -0.72; Mo(s) 2.55 0.46 -0.75; Mo(s) -0.32 -2.78 0.08; Mo(s) -2.46 -0.85 0.05"}, "run_times": ["a search for a fragment's poses with the learned potential PET-MAD (70 atoms): 389 s on 16 vCPUs (Intel Xeon).", "relaxations with a learned potential, and not DFT (70 atoms): 25 s on one shared H100.", "rev-vdW-DF2 relaxation of a slab, 6 runs (66 to 70 atoms): 29 to 353 s each on 16 vCPUs (AMD EPYC, Intel Xeon).", "rev-vdW-DF2 single point on a slab, with a search for lower electronic states, 3 runs (66 to 70 atoms): 16 to 655 s each on 16 vCPUs (AMD EPYC, Intel Xeon).", "r²SCAN+rVV10 single point on a slab, with a search for lower electronic states, 2 runs (66 to 70 atoms): 117 to 320 s each on 16 vCPUs (AMD EPYC, Intel Xeon).", "optB88-vdW single point on a slab, with a search for lower electronic states, 2 runs (66 to 70 atoms): 36 to 61 s each on 16 vCPUs (AMD EPYC).", "RPBE single point on a slab, with a search for lower electronic states, 2 runs (66 to 70 atoms): 34 to 93 s each on 16 vCPUs (AMD EPYC, Intel Xeon).", "rev-vdW-DF2 force constants of an adsorbate by finite differences in the DFT code (70 atoms): 834 s on 16 vCPUs (Intel Xeon)."]}